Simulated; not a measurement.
{"formula": "GaAlO3", "space_group": "C2/m", "property": "band gap under pressure", "method": {"name": "r²SCAN, from cells of slightly less and more volume with the shape and atoms relaxed, at 0 K", "program": "dft", "known_error": "In our tests of r²SCAN on nine mostly stiff crystals without moments, the gap's dE/d ln V was on average 1.0 eV from the measured one and its dE/dP 7 meV per GPa, though a soft crystal's error per GPa can be many times that."}, "notes": ["The remaining notes are on the crystal's structure and ground state.", "The gap in r²SCAN is typically 20 to 30% too narrow, by our tests."], "values": {"gap_slope_with_pressure_meV_per_GPa": 40.5, "gap_slope_with_log_volume_eV": -7.8, "least_direct_gap_slope_with_log_volume_eV": -7.54, "hydrostatic_bulk_modulus_GPa": 192}, "structure": {"cell": {"a": 12.003, "b": 2.954, "c": 5.724, "beta": 104.26}, "sites": [["Ga", "4i", 0.0915, 0, 0.2969], ["Al", "4i", 0.3399, 0, 0.1816], ["O", "4i", 0.1651, 0, 0.6174], ["O", "4i", 0.1751, 0, 0.0611], ["O", "4i", 0.4988, 0, 0.2409]], "relaxed_in": "r²SCAN", "starting_structure": "an ordered model of a disordered alloy, made by putting other elements into a structure from the Materials Project or the Crystallography Open Database and relaxing it with the learned potential PET-OMat"}, "ground_state": {"method": "r²SCAN", "program": "dft", "energy_above_hull_meV_per_atom": 2, "band_gap_eV": 3.99, "magnetic_order": "none"}, "notes_on_the_results": {"notes": ["With 2% less and more volume (steps of 0.02 in ln V), and the shape and atoms relaxed, the pressure changes by +3.99 and −3.71 GPa, which is a bulk modulus of 192 GPa. Each 1% of volume changes a by 0.42%, b by 0.33% and c by 0.27%, and the angles too.", "The r²SCAN gap changes by +158 meV when squeezed and by −154 meV when stretched, so dE/d ln V is −7.80 eV and dE/dP is 40.5 meV per GPa.", "The least direct gap changes by +151 meV when squeezed and by −151 meV when stretched, so its dE/d ln V is −7.54 eV and its dE/dP is 39.2 meV per GPa."]}, "run_times": {"this_property": ["r²SCAN relaxation in a fixed cell, 7 runs (10 atoms, 450 k-points): from 7 s (2 steps) to 13 s (5 steps) on 16 vCPUs (AMD EPYC), summing to 65 s.", "r²SCAN single point with band energies, 3 runs (10 atoms, 96 k-points, bands at 86 k-points): 8 s each on 4 vCPUs (AMD EPYC), summing to 24 s.", "Together these used 19 vCPU-minutes."]}}